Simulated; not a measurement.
{"formula": "Y5Ge2Sb", "space_group": "I4/mcm", "property": "magnetic moments under pressure", "method": {"name": "r²SCAN, from cells of slightly less and more volume with the shape and atoms relaxed, at 0 K", "program": "dft", "known_error": "In our tests of r²SCAN on three strongly magnetic metals, the net moment's fall with pressure was within 12% of the measured one in two of them, but three times too small in YFe₂, and in 29 crystals whose d ln m/d ln V was 1 or more, another meta-GGA found no magnetic order in half, and typically differed by a factor of two in the rest."}, "notes": ["The values leave out spin–orbit coupling.", "The remaining notes are on the crystal's structure and ground state.", "r²SCAN can give a metal moments that are too large, or that the real one lacks, and can choose the wrong order."], "values": {"log_moment_slope_with_log_volume": -0.17, "hydrostatic_bulk_modulus_GPa": 65.3}, "structure": {"cell": {"a": 7.865, "c": 13.567}, "sites": [["Y", "4c", 0, 0, 0], ["Y", "16l", 0.1562, 0.6562, 0.1413], ["Ge", "8h", 0.3506, 0.8506, 0], ["Sb", "4a", 0, 0, 0.25]], "relaxed_in": "r²SCAN", "starting_structure": "a calculated one from the Alexandria database"}, "ground_state": {"method": "r²SCAN", "program": "dft", "energy_above_hull_meV_per_atom": 45, "magnetic_order": "ferromagnetic"}, "notes_on_the_results": {"notes": ["With 2% less and more volume (steps of 0.02 in ln V), and the shape and atoms relaxed, in the same magnetic order, the pressure changes by +1.35 and −1.26 GPa, which is a bulk modulus of 65.3 GPa. Each 1% of volume changes a by 0.33% and c by 0.33%.", "The integral of the spin density's size, which is 0.29 μB per atom, changes by +0.49% when squeezed and by −0.19% when stretched, so d ln m/d ln V is −0.17. The net moment changes by +0.007 and −0.004 μB per formula unit."]}, "run_times": {"this_property": ["r²SCAN relaxation in a fixed cell, 7 runs (16 atoms, 245 k-points, spin-polarised): from 36 s (1 step) to 1.8 min (3 steps) on 16 vCPUs (Intel Xeon), summing to 7.1 min."]}}